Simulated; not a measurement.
{"formula": "BaCaSn", "space_group": "P4/nmm", "property": "lattice thermal conductivity", "of": {"temperature_K": 600}, "method": {"name": "the phonons' Boltzmann equation with three-phonon, four-phonon and isotope scattering, and wave-like tunnelling between branches, on forces from r²SCAN", "program": "The DFT code, phono3py 4.13 and FourPhonon 1.3, with our own scripts for the force constants", "known_error": "In our test of r²SCAN near 300 K on 7 crystals with such strongly damped phonons, it was typically a factor of 1.4 from the measured value, and mostly too low."}, "notes": ["The crystal is taken as perfectly ordered, and any mixing of its elements on one kind of site, as in a solid solution, would usually lower the conductivity, and greatly if their masses differ widely.", "The conductivity is a mean over directions, for the perfect lattice as it is at 0 K, whether or not that survives to this temperature.", "The force constants were fitted to the forces in 108 randomly displaced supercells, with Born charges found by perturbation theory with r²SCAN.", "The strongest bonds set the cubic forces' share, which says little of a loosely held atom.", "The carriers' medians are weighted by the heat that each mode carries, and that of the free path needn't be the product of the other two. These medians follow whichever modes still carry the heat, so more scattering can raise them.", "Branches are counted from the lowest at each wavevector.", "The phonons' mesh has 2,025 wavevectors, and a listed mode's share of the heat is that of all its equivalent wavevectors together. The modes nearest Γ also stand for the longer waves that the mesh misses, so their shares, and those of the lowest frequencies, depend on the mesh. The four-phonon rates are sampled at random, so the lifetime and share of a mode that is scattered mostly that way can be far off.", "Tunnelling between branches is in the conductivity, and is left out of the shares of the heat and of the medians.", "Wavevectors q are in the reciprocal axes of the conventional cell.", "The values leave out spin–orbit coupling.", "The remaining notes are on the crystal's structure and ground state.", "With spin–orbit coupling a gap in r²SCAN is usually too narrow, so it needn't be nearer the real one than the gap without."], "caution": "Some of these results are doubtful; see the notes after them.", "structure": {"origin_choice": 2, "cell": {"a": 5.272, "c": 8.415}, "sites": [["Ba", "2c", 0.25, 0.25, 0.3555], ["Ca", "2a", 0.75, 0.25, 0], ["Sn", "2c", 0.25, 0.25, 0.7759]], "relaxed_in": "r²SCAN", "starting_structure": "a calculated one from the Alexandria database"}, "values": {"conductivity_W_per_m_K": 1.0, "conductivity_by_axis_W_per_m_K": {"a": 1.1, "b": 1.1, "c": 0.86}, "isotopically_pure_conductivity_W_per_m_K": 1.0, "conductivity_in_100_nm_grains_W_per_m_K": 0.85, "conductivity_by_axis_within_one_100_nm_grain_W_per_m_K": {"a": 0.93, "b": 0.93, "c": 0.69}, "frequency_below_which_heat_is_carried_in_100_nm_grains_cm-1": {"50%": 56, "90%": 170}, "percent_of_heat_by_the_lowest_three_branches_in_100_nm_grains": 47, "lattice_thermal_diffusivity_mm2_per_s": 0.96, "isochoric_heat_capacity_MJ_per_m3_K": 1.06, "heat_carriers": {"median_free_path_nm": 6.4, "median_speed_km_per_s": 1.8, "median_lifetime_ps": 4.2, "percent_of_heat_capacity_that_carries_half_the_heat": 3.1}, "frequency_below_which_heat_is_carried_cm-1": {"50%": 46, "90%": 165}, "percent_of_heat_by_frequency_cm-1": {"0 to 20": 22, "20 to 40": 22, "40 to 60": 18, "60 to 80": 14, "80 to 100": 3, "100 to 120": 2, "120 to 140": 2, "140 to 160": 5, "160 to 180": 6, "180 to 200": 5, "over 200": 1}, "percent_of_heat_by_branch": {"1": 17, "2": 17, "3": 21, "4": 4, "5": 8, "6": 3, "7 to 18": 31}, "modes_that_carry_the_most_heat": [{"branch": 3, "at": "q = (1/15, 0, 0)", "equivalent_wavevectors": 4, "frequency_cm-1": 15, "speed_km_per_s": 3.5, "lifetime_ps": 42, "percent_of_heat": 3.5}, {"branch": 1, "at": "q = (1/15, 0, 1/9)", "equivalent_wavevectors": 8, "frequency_cm-1": 12, "speed_km_per_s": 1.9, "lifetime_ps": 60, "percent_of_heat": 2.5}, {"branch": 3, "at": "q = (1/15, 0, 1/9)", "equivalent_wavevectors": 8, "frequency_cm-1": 21, "speed_km_per_s": 3.4, "lifetime_ps": 16, "percent_of_heat": 2.3}, {"branch": 3, "at": "q = (0, 0, 1/9)", "equivalent_wavevectors": 2, "frequency_cm-1": 15, "speed_km_per_s": 3.3, "lifetime_ps": 50, "percent_of_heat": 2.0}, {"branch": 1, "at": "q = (1/15, 0, 0)", "equivalent_wavevectors": 4, "frequency_cm-1": 8, "speed_km_per_s": 2.0, "lifetime_ps": 68, "percent_of_heat": 1.8}, {"branch": 2, "at": "q = (1/15, 1/15, 0)", "equivalent_wavevectors": 4, "frequency_cm-1": 14, "speed_km_per_s": 2.2, "lifetime_ps": 52, "percent_of_heat": 1.5}, {"branch": 2, "at": "q = (1/15, 1/15, 1/9)", "equivalent_wavevectors": 8, "frequency_cm-1": 16, "speed_km_per_s": 2.1, "lifetime_ps": 26, "percent_of_heat": 1.3}, {"branch": 2, "at": "q = (1/15, 0, 0)", "equivalent_wavevectors": 4, "frequency_cm-1": 9, "speed_km_per_s": 2.2, "lifetime_ps": 39, "percent_of_heat": 1.3}], "heat_capacity_weighted_anharmonic_linewidth_percent_of_frequency": 4.3, "cubic_forces_at_classical_thermal_displacements_percent_of_harmonic": 25, "four_phonon_percent_of_heat_carrying_phonons_scattering": 19, "tunnelling_percent_of_conductivity": 8}, "ground_state": {"method": "r²SCAN", "program": "dft", "energy_above_hull_meV_per_atom": 11, "magnetic_order": "none"}, "notes_on_the_results": {"notes": ["The conductivity would be 27% higher without four-phonon scattering, and 1% lower in the relaxation-time approximation.", "Our own correction for the longest sound waves, which phono3py's mesh samples poorly, gives 8% of the conductivity.", "The grains' walls are taken to scatter every phonon. The conductivity in grains includes 0.08 W/(m K) of tunnelling, which was calculated again with the walls' scattering added to the modes' widths. The values by axis within one grain include tunnelling.", "Tunnelling isn't calculated again for the mean values without four-phonon scattering and with one isotope of each element, but is held at 0.08 W/(m K).", "By the fitted force constants, the lowest optical mode at Γ is 53 cm⁻¹, moving the atoms mostly perpendicular to c, with 53% of its kinetic energy on Ba and 39% on Sn; and the lowest mode of the waves that double the cell, at Z, is 30 cm⁻¹, moving the atoms mostly perpendicular to c, with 61% of its kinetic energy on Sn, 20% on Ba and 19% on Ca. Under 40 cm⁻¹ the fit can be off by tens of cm⁻¹, and can hide a weak instability. A mode can be low because its atoms are heavy, so these shares needn't show which atom is held most loosely.", "At 600 K its phonons are strongly damped. Heat then also shifts their frequencies, which is left out, and can change the value by a third or more.", "A separate calculation of its harmonic spectrum, by frozen waves, found no imaginary mode at its own wavevectors.", "The remaining notes are on the crystal's structure and ground state.", "The crystal lies 11 meV per atom above another structure of this formula, one from the Materials Project in space group Pnma.", "In r²SCAN, a gap as narrow as this crystal's is often half the real one, or less."]}, "run_times": {"this_property": ["Drawing of randomly displaced supercells: 1 s on 4 vCPUs (AMD EPYC).", "r²SCAN single point, 112 runs: from 7 s (18 atoms, 30 k-points) to 63 s (30 atoms, 36 k-points) on 16 vCPUs, summing to 55 min.", "r²SCAN DFPT permittivity and Born charges with their ground state (6 atoms, 150 k-points, 980-point k-mesh for the density and further k-points of its own for the field's response): 78 s on 16 vCPUs (Intel Xeon).", "phono3py and FourPhonon, phonon Boltzmann transport with three-phonon scattering and randomly sampled four-phonon processes, after a fit of force constants to given forces (6 atoms, 2,025 three-phonon q-points): 3.1 min on 16 vCPUs (Intel Xeon).", "Together these used 16 vCPU-hours."]}}